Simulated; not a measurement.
{"formula": "Ir0.5Pd0.5Ge", "space_group": "Pnma", "property": "random alloy", "of": {"alloy": "Ir1-xPdxGe", "x": 0.5}, "method": {"name": "r²SCAN on a special quasirandom cell of 64 atoms, at 0 K and without the entropy of mixing", "program": "The DFT code, and icet 4.0 for the arrangement", "known_error": "We have no test on such alloys, and in our tests on eight alloys of two metals, the mixing energy missed the measured or fitted one by 17 meV per atom on average, and by 48 in Cu–Au."}, "notes": ["Neither end member was found to have moments, and the cell was calculated without spin.", "The formation energy is relative to fcc Ir, fcc Pd (ferromagnetic in r²SCAN, unlike the real metal; the moments lower that metal by about 10 meV per Pd atom) and diamond Ge."], "values": {"mixing_energy_meV_per_atom": -40.2, "interaction_parameter_eV_per_shared_site": -0.321, "formation_energy_eV_per_atom": -0.417, "density_g_per_cm3": 11.67, "volume_Å3_per_atom": 15.79, "volume_above_vegards_law_percent": -0.6}, "structure": {"cell": {"a": 5.616, "b": 3.586, "c": 6.275}, "sites": [[{"Ir": 0.5, "Pd": 0.5}, "4c", 0.0011, 0.25, 0.1987], ["Ge", "4c", 0.1892, 0.25, 0.5795]], "relaxed_in": "r²SCAN", "starting_structure": "one between the relaxed IrGe and PdGe, both begun in the structure of IrGe, which is a measured one from the Crystallography Open Database"}, "ground_state": {"method": "r²SCAN", "program": "dft", "energy_above_hull_meV_per_atom": 0}, "notes_on_the_results": {"notes": ["Among measured and predicted phases the hull is of IrPdGe2 (P2_1/m), and lies 37 meV per atom below the end members in this structure, from which the mixing energy is taken. The alloy lies below that hull.", "The mixing energy takes the end members on the cell's own k-points, and would be −39.4 meV per atom with them on their usual meshes. In our tests on small cells of metals, the k-points left errors of up to 4 meV per atom in the mixing energy.", "The structure is the supercell's average, in IrGe's symmetry, and the atoms lie up to 0.13 Å from its sites. A learned potential took the relaxation's first steps, and DFT finished it.", "Another structure of this formula, one from OQMD in space group P2_1/m, lies 3 meV per atom above the crystal, which counts as a tie, and has nearly the same volume."]}, "run_times": {"this_property": ["r²SCAN single point, 5 runs (8 atoms): from 8 s (240 k-points, spin-polarised, light settings) to 22 s (72 k-points, spin-polarised) on 4 vCPUs, summing to 77 s.", "r²SCAN relaxation (8 atoms, 320 k-points, 6 steps): 6 s on 16 vCPUs (AMD EPYC).", "r²SCAN relaxation (8 atoms, 672 k-points, 6 steps): 67 s on 4 vCPUs (Intel Xeon Platinum 8259CL).", "r²SCAN single point with band energies (8 atoms, 360 k-points, bands at 305 k-points): 22 s on 4 vCPUs (Intel Xeon Platinum 8488C).", "r²SCAN single point with density of states (8 atoms, 192 k-points, 1,536-point k-mesh for the density of states): 12 s on 4 vCPUs (Intel Xeon 6975P-C).", "r²SCAN+SOC single point with density of states (8 atoms, 192 k-points, 1,536-point k-mesh for the density of states): 97 s on 4 vCPUs (Intel Xeon Platinum 8488C).", "The learned potential PET-MAD, first guess at the structure, which DFT may not use (8 atoms): 13 s on 4 vCPUs (AMD EPYC).", "r²SCAN single point, 7 runs (8 atoms): from 11 s (240 k-points, light settings) to 49 s (1,000 k-points) on 4 vCPUs, summing to 2.7 min.", "r²SCAN single point (64 atoms, 5×5×5 k-mesh): 7.5 min on 16 vCPUs (Intel Xeon).", "r²SCAN relaxation, 3 runs (5 steps): from 11 s (8 atoms, 320 k-points) to 6.2 min (64 atoms, 48 k-points) on 16 vCPUs (Intel Xeon), summing to 6.8 min.", "r²SCAN single point with band energies (8 atoms, 320 k-points, bands at 292 k-points): 11 s on 16 vCPUs (Intel Xeon).", "The learned potential PET-MAD, relaxations of the shaken end members, with the choice of their supercell (64 atoms): 44 s on 4 vCPUs (AMD EPYC).", "icet and the learned potential PET-MAD, search for a special quasirandom structure, and its relaxation to start DFT from (64 atoms): 39 s on 4 vCPUs (Intel Xeon).", "Together these used 4.5 vCPU-hours.", "Of these, the runs added for a random alloy's supercell (methods run: r²SCAN, a learned potential) used 4.3 vCPU-hours.", "A calculation may also rest on runs that weren't added for it.", "Its runs, timed or not, include those on its pure end members."]}}